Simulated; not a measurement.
{"formula": "K3MnSc3Te8", "space_group": "R-3m", "property": "relaxed structure and formation energy", "method": {"name": "r²SCAN+rVV10", "program": "dft"}, "notes": ["A learned potential took the relaxation's first steps, and DFT finished it. No distortion of lower symmetry was looked for, except any that an order of spins or orbitals brings, so the crystal may be unstable against one.", "The values with spin–orbit coupling rest on a further run, with no atom moved and the spins started along c. All the others leave it out.", "The hull is built from a list of measured and predicted phases of these elements, in the same method. Most of those were relaxed by a learned potential and then loosely by DFT, which in a few left the potential's cell as it was.", "In our tests the cohesive energies of 22 transition metals missed by 0.4 eV per atom on average, and a compound carries its elements' errors in proportion.", "The states at the Fermi level are averaged over about 0.1 eV.", "A label such as Te1 counts that element's sites, in the structure's order.", "Our list of phases has no other structure of this formula, so none was compared.", "r²SCAN+rVV10 can give a metal moments that are too large, or that the real one lacks, and can choose the wrong order."], "values": {"formation_energy_eV_per_atom": -1.218, "energy_above_hull_meV_per_atom": 52, "cohesive_energy_eV_per_atom": 3.81, "band_gap_eV": 0.0, "states_at_fermi_level_per_eV_per_atom": 0.23, "unenhanced_sommerfeld_coefficient_mJ_per_K2_per_mol_of_atoms": 0.55, "density_g_per_cm3": 4.46, "volume_Å3_per_atom": 32.95, "magnetic_order": "ferromagnetic", "kind_of_order_is_decided_in_this_method": true, "net_moment_μB_per_formula_unit": 3.26, "formation_energy_with_spin_orbit_eV_per_atom": -1.214, "band_gap_with_spin_orbit_eV": 0.0, "states_at_fermi_level_with_spin_orbit_per_eV_per_atom": 0.23, "dimensions_of_bonding": 3, "is_polar": false, "nearest_neighbours_Å": {"Mn–Te": 2.84, "Sc–Te": 2.91, "K–Te": 3.44}, "neighbours": {"K": "6 Te (2 at 3.44 and 4 at 3.47 Å)", "Mn": "6 Te at 2.84 Å [MnTe₆ octahedron]", "Sc": "6 Te (4 at 2.91 and 2 at 2.92 Å) [ScTe₆ octahedron, angles 86 to 94°]", "Te1": "3 Sc at 2.92 Å and 3 K at 3.44 Å", "Te2": "1 Mn at 2.84 Å, 2 Sc at 2.91 Å and 2 K at 3.47 Å"}, "lowest_mixture_of_other_formulas": [{"formula": "KScTe2", "space_group": "R-3m", "share_of_atoms": 0.8, "formation_energy_eV_per_atom": -1.485, "structure_is_by_analogy": true}, {"formula": "MnTe2", "space_group": "P-3m1", "share_of_atoms": 0.2, "formation_energy_eV_per_atom": -0.41, "structure_is_by_analogy": true}], "energy_above_that_mixture_meV_per_atom": 52}, "structure": {"cell": {"a": 8.29, "c": 24.917}, "sites": [["K", "9d", 0.5, 0, 0.5], ["Mn", "3a", 0, 0, 0], ["Sc", "9e", 0.5, 0, 0], ["Te", "6c", 0, 0, 0.2661], ["Te", "18h", 0.1623, 0.8377, 0.0648]], "relaxed_in": "r²SCAN+rVV10", "before_relaxation": {"source": "a calculated one from the Alexandria database", "space_group": "R-3m", "cell": {"a": 8.349, "c": 25.329}, "sites": [["K", "9d", 0.5, 0, 0.5], ["Mn", "3a", 0, 0, 0], ["Sc", "9e", 0.5, 0, 0], ["Te", "6c", 0, 0, 0.2669], ["Te", "18h", 0.1597, 0.8403, 0.0631]]}}, "notes_on_the_results": {"notes": ["Through its 6 Te, Mn shares edges with 6 Sc. Through its 6 Te, Sc shares edges with 2 Mn and 4 Sc. That count leaves out K.", "The formation energy is relative to bcc K, antiferromagnetic δ-Mn (lower in r²SCAN+rVV10 than its usual form), hcp Sc (ferromagnetic in r²SCAN+rVV10, unlike the real metal; the moments lower that metal by about 40 meV per Sc atom) and trigonal Te.", "The MnTe₂ in the mixture lies 5 meV per atom below a measured form, which is in space group Pa-3 (COD 1011352).", "Its Fermi level lies about 0.8 eV below a gap of about 0.4 eV, with 2 holes between them for every 15 atoms."], "on_the_method": {"known_error": "On compounds with a large volume per atom in our tests, it missed measured formation enthalpies by 0.06 eV per atom and volumes by 1.7% on average. Its competing phases and elements may have used any of our builds. Put on one zero, their energies agreed within 0.13 meV per atom in nine of ten, but about one magnetic run in fifty ended in another state."}}, "run_times": {"relaxation_and_ground_state": ["The learned potential PET-OMat, first guess at the structure, which DFT may not use (15 atoms): 8 s on 4 vCPUs (AMD EPYC).", "r²SCAN+rVV10 single point (15 atoms, 25 k-points, spin-polarised): 11 s on 4 vCPUs (AMD EPYC).", "r²SCAN+rVV10 single point, 13 runs (spin-polarised): from 5 s (15 atoms, 50 k-points, light settings) to 1.9 min (60 atoms, 64 k-points, light settings) on 16 vCPUs (AMD EPYC), summing to 4.2 min.", "r²SCAN+rVV10 relaxation (15 atoms, 108 k-points, spin-polarised, 7 steps): 16 s on 16 vCPUs (AMD EPYC).", "r²SCAN+rVV10 single point with band energies, 2 runs (15 atoms, 200 k-points, spin-polarised): 12 s (bands at 3 k-points) and 32 s (bands at 65 k-points) on 16 vCPUs (AMD EPYC).", "r²SCAN+rVV10 single point with density of states (15 atoms, 50 k-points, 400-point k-mesh for the density of states, spin-polarised): 12 s on 16 vCPUs (AMD EPYC).", "r²SCAN+rVV10+SOC single point with density of states (15 atoms, 50 k-points, 400-point k-mesh for the density of states): 30 s on 16 vCPUs (AMD EPYC).", "Together these used 95 vCPU-minutes."]}}